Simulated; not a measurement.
{"property": "core-level binding energies and their shifts (XPS)", "surface": "hydroxylated monoclinic HfO₂(-111), with 2.3 terminal OH and 2.3 bridging OH per nm²", "species": "HfBr4 (hafnium tetrabromide), after a reaction on the surface. It is split into Br3Hf (bonded to the surface's Hf and O) and Br (bonded to the surface's Hf). Within the adsorbate 1 Br–Hf bond opened.", "structure_from": "r²SCAN+rVV10 in our DFT code relaxed it, after a search with a learned potential. That search was for the whole adsorbate and met this product on the way, so other products may lie lower, and the barrier to it wasn't calculated. In that functional it lies at -3.33 eV from the clean slab and the free adsorbate.", "series": ["Core levels of the products of the adsorption of compounds of Hf on hydroxylated monoclinic HfO₂(-111), with 2.3 terminal OH and 2.3 bridging OH per nm², changing the ligands", "Core levels of the products of the adsorption of HfBr4 on hydroxylated crystalline oxides, changing the oxide", "Core levels of the products of the adsorption of HfBr4 on the metals, nitrides and oxides that meet in selective deposition, changing the surface"], "slab": "The slab was cut from the bulk crystal, with 3 trilayers, of which the lowest is held. Water was split on it, at places that were sought with the learned potential PET-MAD and ranked in r²SCAN+rVV10. Its back has the same ending, which is held too. Here its cell has 12 H, 78 O, 37 Hf and 4 Br in all, on 1.31 nm², which makes 0.76 of the added species per nm². A terminal OH can lean over to bridge two Hf at almost no change of energy, so an adsorbate can move it. On the like face of ZrO₂ every OH is bridging.", "definition": "A binding energy is the energy that takes one electron out of that atom's core shell, with the other electrons relaxed and the nuclei held, as in the main line of an X-ray photoelectron spectrum (XPS). It counts from the clean face's vacuum level, with the substrate's own lines held where they are on the clean face, as spectra are aligned in practice. A measured spectrum counts from the sample's Fermi level, and so lies several eV lower, so it's the distances between the lines here, the substrate's included, that compare with one. A shift is this line less the other, so that a positive one is a higher binding energy. Its initial-state part is the change in the depth of the shell's Kohn–Sham level without a hole, and its final-state part is the rest, which is negative where the hole is better screened. Satellites, multiplets and vibrations are left out.", "method": "Plane-wave PAW DFT in VASP 6.6.1, in r²SCAN, HSE06 and PBEsol, all on that one structure, with a cutoff of 450 eV, real-space projectors, Gaussian smearing of 0.05 eV, the Γ point, and the Coulomb kernel cut off across the vacuum. The PAW files are H, O, Hf_sv_GW and Br_GW. Each energy is the difference of two self-consistent total energies, with and without the hole (ΔSCF). The hole is spherical and has no spin, and the rest of the core is frozen. The runs have no spin. The electron leaves the slab. Our own classical correction turns the thin slab, with a hole in every cell, into a thick solid with one hole. It treats the hole as a charge in a layered dielectric (after Komsa and Pasquarello, Phys. Rev. Lett. 110, 095505, 2013), whose permittivity is the slab's own answer to a field in r²SCAN. With a hole the bands' fillings are held, with few or no empty bands, so VASP's warnings of too few bands and of their order are expected. The energy is minimised until a step gains under 3 meV, or for at most 16 steps (twice, if those still gain over 30), in PBEsol from the ground state's orbitals, and then in each other functional from the last one's. That aims at the state which grows out of the ground state, though where the hole pulls an empty level down, electrons can drift into it. Charges are Bader's, from critic2, and count the hole's own. They're only a rough guide to a shift, since a hole makes its atom's basin swell, and the border between two atoms of one element moves easily. So a species' gain of Bader electrons overstates what the hole draws from the slab, most of all where its atom is bonded to the surface. A bond here is a distance within about 0.4 Å of the sum of two covalent radii.", "scale": "The calculation gives only differences, so each functional is made to match one measured line of each element, which no shift depends on: Hf 4f7/2 at 14.2 eV from the Fermi level in hafnium (as given by the X-Ray Data Booklet), with HSE06 made to match r²SCAN on HfCl4 gas instead; Br 3d5/2 at 77.36 eV in HBr gas (as given by Beach, 1985); O 1s at 539.9 eV in H2O gas (as given by Ozaki et al., 2016). ", "known_errors": "Our lab check was on OH, water and small molecules on oxides, half of them on TiO₂. r²SCAN missed 14 measured shifts between two lines of one element in one sample by 0.30 eV on average, or 11% of their mean size (HSE06 by 0.31 eV and PBEsol by 0.29 eV), and by 1.1 at most, and had the right sign in 14 of the 14 of 0.2 eV or more. It missed 4 distances between lines of unlike elements by 0.34 eV on average, or 0.16% (HSE06 by 0.26 eV and PBEsol by 0.53 eV), and by 0.5 at most. That met our own marks. It had no case like this one, with such a species on this sort of substrate, so these values' errors may be larger. A transition metal's own line in a compound is less sure: r²SCAN missed 6 measured shifts of Ti, Cr, Fe and Co between gases by 0.45 eV on average, or 18% (HSE06 by 0.30 eV). The scale of Hf is set in a metallic crystal, and carries over to other materials less well. On such scales r²SCAN's binding energies of gases were off from measurements by -0.1 to +0.1 eV for Sn, -1.2 to -0.3 eV for Ti, -1.1 to -0.3 eV for Cr, +0.3 to +0.4 eV for Fe and +0.2 to +0.9 eV for Co (at most 0.3%), and no other element was tested. A distance between such a line and another element's has that error too, and shifts between like compounds should be surer. On the molecules by which we chose the PAW files, r²SCAN's shifts differed on average from those of all-electron PySCF, whose whole core relaxes, by 0.04 eV for Hf (2%; 3 molecules; 0.25 eV in the final-state part alone), 0.08 eV for Br (3%; 4 molecules; 0.01 eV in the final-state part alone) and 0.03 eV for O (2%; 8 molecules; 0.05 eV in the final-state part alone). In tests on a few insulators and semiconductors, a line moved by 0.03 eV on average and 0.16 at most with the holes twice as far apart, at the same coverage (21 holes, in PBEsol); by 0.03 eV on average and 0.10 at most with a thicker slab (9 holes, in PBEsol); by 0.01 eV on average and 0.08 at most with a finer k-mesh (15 holes, in PBEsol); by 0.03 eV on average and 0.13 at most with a cutoff of 600 eV and exact projectors (9 holes, in r²SCAN). Between our thin slabs of one compound, the distance of the substrate's own lines from each other varies by up to about 0.4 eV (0.7 in SrTiO₃). No shift of a surface species from a free molecule was checked against measurements, and such a one also has the error of the face's vacuum level. The lines are for this coverage, and include the field of the species in the other cells. In three PBEsol tests outside metals, a quarter of the coverage moved a line by 0.14 to 0.37 eV, or 14 to 27% of the species' change to the vacuum level. A line also depends on its structure: bonds 0.02 Å shorter moved one molecule's Hf 4f by 0.22 eV.", "substrate": {"about": "Its own lines are of a hole on one atom near the clean slab's middle, which is only 5 Å under its outermost atoms, moved by their initial-state shifts to the mean of that element's atoms there.", "binding_energy_eV": {"Hf 4f7/2": {"r²SCAN": 21.33, "HSE06": 21.31, "PBEsol": 20.97}, "O 1s": {"r²SCAN": 535.2, "HSE06": 535.2, "PBEsol": 535.35}}, "standard_deviation_of_those_atoms'_levels_in_r²SCAN_eV": {"Hf": 0.05, "O": 0.21}, "electronic_permittivity_in_the_slab's_middle_in_r²SCAN": 4.5, "change_of_the_vacuum_level_from_the_clean_face's_in_r²SCAN_eV": 0.93}, "lines": [{"line": "Hf 4f7/2", "atom": "Hf1", "which_is": "Hf in Br3Hf, bonded to 3 Br, and to 3 O of the surface", "atoms_like_it_with_itself": 1, "bond_lengths_ang": {"Br": [2.5, 2.6, 2.7], "surface O": [1.98, 2.09, 2.24]}, "height_over_the_clean_face's_outermost_heavy_atom_ang": 0.7, "binding_energy_eV": {"r²SCAN": 22.18, "HSE06": 22.21, "PBEsol": 21.75}, "shifts": [{"from": "the substrate's own line", "eV": {"r²SCAN": 0.85, "HSE06": 0.91, "PBEsol": 0.78}, "initial-state_part_in_r²SCAN_eV": 0.91, "final-state_part_in_r²SCAN_eV": -0.06}, {"from": "free HfBr4's Hf bonded to 4 Br", "eV": {"r²SCAN": -1.7, "HSE06": -1.66, "PBEsol": -1.75}, "initial-state_part_in_r²SCAN_eV": -0.75, "final-state_part_in_r²SCAN_eV": -0.95}], "in_r²SCAN": {"bader_charge_without_and_with_the_hole_e": [2.44, 2.43], "species'_gain_of_bader_electrons_with_the_hole": 0.42, "correction_for_the_hole's_images_already_included_eV": 2.66}}, {"line": "Br 3d5/2", "atom": "Br2", "which_is": "Br in Br3Hf, bonded to Hf, and to Hf of the surface", "atoms_like_it_with_itself": 2, "bond_lengths_ang": {"Hf": [2.7], "surface Hf": [2.84]}, "height_over_the_clean_face's_outermost_heavy_atom_ang": 1.1, "binding_energy_eV": {"r²SCAN": 74.19, "HSE06": 74.24, "PBEsol": 74.21}, "shifts": [{"from": "free HfBr4's Br bonded to Hf", "eV": {"r²SCAN": -1.99, "HSE06": -1.97, "PBEsol": -1.97}, "initial-state_part_in_r²SCAN_eV": -0.83, "final-state_part_in_r²SCAN_eV": -1.16}], "in_r²SCAN": {"bader_charge_without_and_with_the_hole_e": [-0.64, 0.06], "species'_gain_of_bader_electrons_with_the_hole": 0.22, "correction_for_the_hole's_images_already_included_eV": 2.64}}, {"line": "Br 3d5/2", "atom": "Br3", "which_is": "Br, bonded to Hf of the surface", "atoms_like_it_with_itself": 1, "bond_lengths_ang": {"surface Hf": [2.68]}, "hydrogen_bonds": ["accepted from O, 2.11 Å from the H"], "height_over_the_clean_face's_outermost_heavy_atom_ang": 1.1, "binding_energy_eV": {"r²SCAN": 73.04, "HSE06": 73.03, "PBEsol": 73.14}, "shifts": [{"from": "free HfBr4's Br bonded to Hf", "eV": {"r²SCAN": -3.14, "HSE06": -3.17, "PBEsol": -3.04}, "initial-state_part_in_r²SCAN_eV": -2.08, "final-state_part_in_r²SCAN_eV": -1.06}], "in_r²SCAN": {"bader_charge_without_and_with_the_hole_e": [-0.64, 0.09], "species'_gain_of_bader_electrons_with_the_hole": 0.21, "correction_for_the_hole's_images_already_included_eV": 2.62}}, {"line": "Br 3d5/2", "atom": "Br4", "which_is": "Br in Br3Hf, bonded to Hf", "atoms_like_it_with_itself": 1, "bond_lengths_ang": {"Hf": [2.5]}, "height_over_the_clean_face's_outermost_heavy_atom_ang": 2.7, "binding_energy_eV": {"r²SCAN": 74.01, "HSE06": 74.03, "PBEsol": 74.04}, "shifts": [{"from": "free HfBr4's Br bonded to Hf", "eV": {"r²SCAN": -2.17, "HSE06": -2.17, "PBEsol": -2.14}, "initial-state_part_in_r²SCAN_eV": -1.23, "final-state_part_in_r²SCAN_eV": -0.94}], "in_r²SCAN": {"bader_charge_without_and_with_the_hole_e": [-0.59, 0.13], "species'_gain_of_bader_electrons_with_the_hole": 0.21, "correction_for_the_hole's_images_already_included_eV": 2.86}}, {"line": "O 1s", "atom": "O5", "which_is": "surface O bonded to 3 Hf, and to Hf of the species", "atoms_like_it_with_itself": 1, "bond_lengths_ang": {"Hf": [2.2, 2.21, 2.39], "species Hf": [2.09]}, "height_over_the_clean_face's_outermost_heavy_atom_ang": -1.4, "binding_energy_eV": {"r²SCAN": 535.47, "HSE06": 535.5, "PBEsol": 535.6}, "shifts": [{"from": "the substrate's own line", "eV": {"r²SCAN": 0.27, "HSE06": 0.3, "PBEsol": 0.25}, "initial-state_part_in_r²SCAN_eV": 0.29, "final-state_part_in_r²SCAN_eV": -0.02}], "in_r²SCAN": {"bader_charge_without_and_with_the_hole_e": [-1.33, -0.82], "correction_for_the_hole's_images_already_included_eV": 2.47}}, {"line": "Hf 4f7/2", "atom": "Hf6", "which_is": "surface Hf bonded to 6 O, and to Br of the species", "atoms_like_it_with_itself": 3, "bond_lengths_ang": {"O": [2.03, 2.07, 2.08, 2.08, 2.26, 2.39], "species Br": [2.97]}, "height_over_the_clean_face's_outermost_heavy_atom_ang": -1.8, "binding_energy_eV": {"r²SCAN": 21.46, "HSE06": 21.46, "PBEsol": 21.09}, "shifts": [{"from": "the substrate's own line", "eV": {"r²SCAN": 0.13, "HSE06": 0.15, "PBEsol": 0.12}, "initial-state_part_in_r²SCAN_eV": 0.15, "final-state_part_in_r²SCAN_eV": -0.02}], "in_r²SCAN": {"bader_charge_without_and_with_the_hole_e": [2.62, 2.74], "range_of_the_like_atoms'_initial-state_shifts_from_this_one_eV": [-0.15, 0.06], "correction_for_the_hole's_images_already_included_eV": 2.39}}, {"line": "O 1s", "atom": "O7", "which_is": "surface O bonded to H and 2 Hf, and to Hf of the species", "atoms_like_it_with_itself": 1, "bond_lengths_ang": {"H": [0.97], "Hf": [2.3, 2.38], "species Hf": [2.24]}, "height_over_the_clean_face's_outermost_heavy_atom_ang": -0.5, "binding_energy_eV": {"r²SCAN": 537.51, "HSE06": 537.52, "PBEsol": 537.47}, "shifts": [{"from": "the substrate's own line", "eV": {"r²SCAN": 2.31, "HSE06": 2.32, "PBEsol": 2.12}, "initial-state_part_in_r²SCAN_eV": 1.46, "final-state_part_in_r²SCAN_eV": 0.85}], "in_r²SCAN": {"bader_charge_without_and_with_the_hole_e": [-1.34, -0.85], "correction_for_the_hole's_images_already_included_eV": 2.52}}, {"line": "O 1s", "atom": "O8", "which_is": "surface O bonded to H and Hf, and to Hf of the species", "atoms_like_it_with_itself": 1, "bond_lengths_ang": {"H": [1.0], "Hf": [2.14], "species Hf": [1.98]}, "hydrogen_bonds": ["donated to Br, 2.11 Å from the H"], "height_over_the_clean_face's_outermost_heavy_atom_ang": 0.1, "binding_energy_eV": {"r²SCAN": 536.66, "HSE06": 536.66, "PBEsol": 536.68}, "shifts": [{"from": "the substrate's own line", "eV": {"r²SCAN": 1.46, "HSE06": 1.46, "PBEsol": 1.33}, "initial-state_part_in_r²SCAN_eV": 0.84, "final-state_part_in_r²SCAN_eV": 0.62}], "in_r²SCAN": {"bader_charge_without_and_with_the_hole_e": [-1.31, -0.82], "correction_for_the_hole's_images_already_included_eV": 2.57}}], "agreement_of_the_functionals": {"shifts_whose_sign_they_agree_on": 9, "shifts_whose_sign_they_disagree_on": 0, "their_mean_span": "0.09 eV, or 6% of the shifts' mean size"}, "clean_face's_top_atoms'_binding_energies_in_r²SCAN_eV": ["O bonded to H and Hf, 0.0 Å deep: 535.96", "Hf bonded to 7 O, 1.9 Å deep: 21.28", "Hf bonded to 7 O, 2.2 Å deep: 21.59", "O bonded to H and 2 Hf, 0.6 Å deep: 536.22", "O bonded to 3 Hf, 1.3 Å deep: 534.75", "O bonded to 3 Hf, 1.2 Å deep: 535.15", "Hf bonded to 6 O, 1.9 Å deep: 21.52", "O bonded to 4 Hf, 2.8 Å deep: 535.51", "O bonded to 3 Hf, 2.0 Å deep: 534.75", "O bonded to 3 Hf, 1.7 Å deep: 535.11", "O bonded to 3 Hf, 3.2 Å deep: 535.19"], "structure": {"about": "In Å, with z along the outward normal. The atoms with lines are numbered, and the rest of the species and the slab's nearest atoms follow.", "cell_ang": [[11.87, 0.0, 0.0], [-4.945, 11.033, 0.0], [0.0, 0.0, 24.0]], "atoms": ["Hf1 0.00 0.00 0.00", "Br2 -2.44 -1.07 0.41", "Br3 4.03 2.57 0.44", "Br4 1.04 -1.02 2.04", "O5 -0.29 0.37 -2.04", "Hf6 -1.53 2.37 -2.48", "O7 0.08 -1.94 -1.13", "O8 1.68 0.89 -0.56", "Br -1.12 2.31 0.45", "H -0.12 -2.67 -0.53", "H 2.48 1.23 -0.07", "O -1.45 2.00 -4.47", "O -2.73 0.73 -2.08", "O 0.51 2.80 -2.55", "O -1.95 4.35 -2.03", "Hf 1.70 1.03 -2.70", "Hf -1.83 -1.20 -2.36", "O -3.58 2.79 -3.32", "Hf 1.10 -2.93 -2.93", "O 3.67 0.60 -2.18", "Hf 4.60 2.61 -2.17", "O -0.64 -1.96 -3.78", "O -0.16 -4.46 -2.37", "H -4.27 -3.26 -0.07", "O 1.98 -0.96 -3.30", "O 2.85 -2.95 -1.83", "H -3.49 4.13 -0.06", "O -2.62 -3.07 -2.07", "O 3.49 4.50 -1.91", "O 6.41 1.78 -1.36", "H 6.87 2.45 -0.81", "O 1.21 1.02 -4.84", "Hf -3.26 2.86 -5.38"]}, "run_times": ["the ground state of a slab in VASP, in PBEsol and then r²SCAN and then HSE06, with its answer to a field (131 atoms): 3,985 s on 16 vCPUs (Intel Xeon).", "a core hole of a slab in VASP, in PBEsol and then r²SCAN and then HSE06, 8 runs (131 atoms): 1,612 to 3,824 s each on 16 vCPUs (AMD EPYC, Intel Xeon)."]}